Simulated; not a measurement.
{"formula": "LiTaO3", "space_group": "Pnma", "property": "surface energy and band edges", "of": {"face": "(0 1 0)", "termination": "half a plane of Li, with O at 0.87 Å beneath it as cut"}, "method": {"name": "r²SCAN on a slab, with HSE06 for the band edges that are marked so", "program": "dft", "known_error": "In our tests on ten faces, ionisation energies were on average 0.4 eV off in HSE06 and 0.8 in r²SCAN, and up to 1.1 and 1.7 too low (MgO), and seven faces' affinities 0.3 and 0.4 eV off on average, and up to 0.9 and 1.2; the surface energy is untested."}, "notes": ["The cut leaves half of one plane on each side, and a face that ends in a whole plane can have very different values.", "The cut breaks 25.1 Li–O (1.93 to 2.37 Å) bonds per nm², for the two new faces together.", "The slab is bare and stoichiometric. A learned potential (PET-OMat) chose its cut and starting positions, from which r²SCAN relaxed it, with its middle held. A reconstruction may have been missed.", "The values leave out spin–orbit coupling.", "The remaining notes are on the crystal's structure and ground state.", "In a wide-gap oxide of Ti, V, Nb, Ta, Mo or W, the gap in r²SCAN is typically 0 to 15% below the measured edge of absorption, by our tests."], "caution": "Some of these results are doubtful; see the notes after them.", "structure": {"cell": {"a": 5.076, "b": 8.499, "c": 4.702}, "sites": [["Li", "4a", 0, 0, 0], ["Ta", "4c", 0.0564, 0.25, 0.4431], ["O", "4c", 0.3917, 0.25, 0.6924], ["O", "8d", 0.2022, 0.6023, 0.7068]], "relaxed_in": "r²SCAN", "starting_structure": "a calculated one from the Materials Project", "slab": {"atoms": 120, "thickness_A": 25.5, "surface_cell": {"a": 6.92, "b": 6.92, "gamma": 85.6}}}, "values": {"surface_energy_J_per_m2": 0.63, "ionisation_energy_eV": 5.55, "electron_affinity_eV": 2.37, "ionisation_energy_hse06_eV": 6.38, "electron_affinity_hse06_eV": 2.11, "gap_at_face_eV": 3.18, "tensile_surface_stress_averaged_over_directions_N_per_m": 1.2, "outer_atoms_move_out_from_slab_middle_A": {"Li": {"least": -0.21, "greatest": 0.07}}}, "ground_state": {"method": "r²SCAN", "program": "dft", "energy_above_hull_meV_per_atom": 111, "magnetic_order": "none"}, "notes_on_the_results": {"notes": ["Relaxing forms new Li–O bonds of 2.04 Å in place of severed ones.", "It moves O atoms by up to 1.2 Å, so the values are of a face that has rearranged, and may no longer end as it was cut.", "The surface energy isn't converged with thickness: a thinner slab gives 0.7 J/m².", "The surface stress isn't converged with thickness: a thinner slab gives 0.1 N/m.", "The remaining notes are on the crystal's structure and ground state.", "The crystal lies 111 meV per atom above another structure of this formula, a measured one (COD 2101846) in space group R3c."]}, "run_times": {"this_property": ["The learned potential PET-OMat, first guess at the structure, which DFT may not use (20 atoms): 12 s on 4 vCPUs (Intel Xeon).", "The learned potential PET-OMat, screening and relaxations of candidate slabs, 3 runs (at most 128 atoms): from 2.6 min (1 face) to 16 min (12 faces) on 16 vCPUs (AMD EPYC), summing to 24 min.", "r²SCAN relaxation in a fixed cell, 8 runs (cell with vacuum): from 25 s (60 atoms, 8 k-points, 6 steps) to 95 s (100 atoms, 8 k-points, 9 steps) on 16 vCPUs (AMD EPYC), summing to 7.5 min.", "r²SCAN single point, 12 runs (cell with vacuum): from 15 s (60 atoms, 6 k-points) to 56 s (100 atoms, 12 k-points) on 16 vCPUs (AMD EPYC), summing to 5.5 min.", "r²SCAN single point, 3 runs: from 12 s (20 atoms, 72 k-points) to 13 s (40 atoms, 3×3×3 k-mesh) on 4 vCPUs (AMD EPYC), summing to 37 s.", "r²SCAN single point with band energies, 4 runs (cell with vacuum): from 79 s (100 atoms, 12 k-points, bands at 18 k-points) to 1.9 min (100 atoms, 12 k-points, bands at 22 k-points) on 16 vCPUs (AMD EPYC), summing to 6.2 min.", "r²SCAN single point with band energies, 2 runs (20 atoms, bands at 1 k-point): 9 s (32 k-points) and 10 s (54 k-points) on 4 vCPUs (AMD EPYC).", "HSE06 single point (20 atoms, 32 k-points): 7 s on 16 vCPUs (AMD EPYC).", "HSE06 single point, 4 runs (cell with vacuum): from 9.2 min to 18 min (both of those: 60 atoms, 6 k-points) on 16 vCPUs (AMD EPYC), summing to 58 min.", "Together these used 27 vCPU-hours.", "These runs were for 4 cuts of its faces together."]}}